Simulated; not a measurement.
{"formula": "Ba8CuAu3", "space_group": "R-3m", "property": "magnetic moments under pressure", "method": {"name": "r²SCAN+rVV10, from cells of slightly less and more volume with the shape and atoms relaxed, at 0 K", "program": "dft", "known_error": "In our tests of r²SCAN on three strongly magnetic metals, the net moment's fall with pressure was within 12% of the measured one in two of them, but three times too small in YFe₂, and in 29 crystals whose d ln m/d ln V was 1 or more, another meta-GGA found no magnetic order in half, and typically differed by a factor of two in the rest."}, "notes": ["Its molecules, chains or layers are only weakly bound to one another, so the modulus, and any slope per GPa, is rough.", "The values leave out spin–orbit coupling.", "The remaining notes are on the crystal's structure and ground state.", "r²SCAN+rVV10 can give a metal moments that are too large, or that the real one lacks, and can choose the wrong order."], "caution": "The crystal's structure or ground state is in some doubt; see the notes after the results.", "values": {"log_moment_slope_with_log_volume": -0.74, "hydrostatic_bulk_modulus_GPa": 12.3}, "structure": {"cell": {"a": 9.404, "c": 22.374}, "sites": [["Ba", "6c", 0, 0, 0.2528], ["Ba", "18h", 0.1656, 0.8344, 0.0788], ["Cu", "3a", 0, 0, 0], ["Au", "9e", 0.5, 0, 0]], "relaxed_in": "r²SCAN+rVV10", "starting_structure": "a calculated one from the Alexandria database"}, "ground_state": {"method": "r²SCAN+rVV10", "program": "dft", "energy_above_hull_meV_per_atom": 38, "magnetic_order": "ferromagnetic", "kind_of_order_is_decided_in_this_method": false}, "notes_on_the_results": {"notes": ["With 2% less and more volume (steps of 0.02 in ln V), and the shape and atoms relaxed, in the same magnetic order, the pressure changes by +0.25 and −0.24 GPa, which is a bulk modulus of 12.3 GPa. Each 1% of volume changes a by 0.24% and c by 0.51%.", "The integral of the spin density's size, which is 0.22 μB per atom, changes by +1.35% when squeezed and by −1.60% when stretched, so d ln m/d ln V is −0.74. The net moment changes by +0.030 and −0.035 μB per formula unit.", "The remaining notes are on the crystal's structure and ground state.", "The magnetic order is undecided, since no order with opposed spins was tried."]}, "run_times": {"this_property": ["r²SCAN+rVV10 relaxation in a fixed cell, 5 runs (12 atoms, 196 k-points, spin-polarised): from 89 s to 2.0 min (both of those: 2 steps) on 16 vCPUs (Intel Xeon), summing to 8.7 min."]}}